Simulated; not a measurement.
{"formula": "AuGa2", "space_group": "Fm-3m", "property": "optical response and colour of a metal", "method": {"name": "r²SCAN", "program": "dft", "known_error": "In our tests on 21 metals, its reflectance near 633 nm missed the measured one by 4 percentage points in the median, but by 19 to 28 in copper, TiN and AuAl₂, and in an earlier test by 38 in VN."}, "notes": ["The spectrum is that of independent particles, without local fields or spin–orbit coupling. The free electrons' damping isn't calculated, but taken as 0.1 eV. The transitions between bands are smeared by 0.1 eV, and their lifetimes, which would smooth peaks and dips, are left out.", "A reflectance is a flat surface's at normal incidence, and the colour is that of its mirror reflection in daylight. They and ε are means over polarisations. The film is free-standing and has that mean ε, and the sunlight is AM1.5G. The sphere is far smaller than the wavelength, and a value for a range is a mean over photon energy. The dip is the lowest clear local minimum from 390 to 750 nm, and its place is only rough.", "r²SCAN puts the filled d bands of Au too high, so any transitions from them begin too low, in a true metal by some tenths of an eV.", "The lowest plasmon is taken as the first energy at which ε₁ rises through zero with an ε₂ under 2, or under 5 if that zero is sharp. The strongest peak of energy loss can lie far higher. Over 8 eV ε₁ often grazes zero, so the plasmon can be many eV wide, and another zero could have counted. Its energy hasn't been tested against measurement."], "structure": {"cell": {"a": 6.099}, "sites": [["Au", "4a", 0, 0, 0], ["Ga", "8c", 0.25, 0.25, 0.25]], "relaxed_in": "r²SCAN", "starting_structure": "a measured one from the Crystallography Open Database"}, "values": {"unscreened_plasma_energy_of_free_electrons_eV": 7.73, "lowest_plasmon_eV": 14.73, "interband_onset_eV": null, "reflectance_percent": {"450 nm": 75, "550 nm": 61, "633 nm": 56, "650 nm": 58}, "permittivity_at_633_nm": {"ε1": -3.0, "ε2": 19}, "dip_in_reflectance": {"wavelength_nm": 610, "reflectance_percent": 55}, "interband_ε2": {"0.5 eV": 65, "0.75 eV": 35, "1 eV": 27, "1.25 eV": 20, "1.5 eV": 17, "2 eV": 19, "3 eV": 12, "5 eV": 3.5}, "plasmonic_quality_−ε1/ε2_at_633_nm": 0.15, "colour_CIELAB": {"L*": 82, "a*": 0, "b*": -11, "C*": 11}, "sunlight_absorbed_by_an_opaque_piece_percent": 27, "daylight_through_a_10_nm_film_percent": 16, "absorption_of_a_small_sphere_in_water_um2_per_um3": {"400 to 700 nm": 9.3, "700 to 1350 nm": 4.1}, "mean_interband_ε2_from_800_to_2500_nm": 29}, "ground_state": {"method": "r²SCAN", "program": "dft", "energy_above_hull_meV_per_atom": 0, "magnetic_order": "none"}, "notes_on_the_results": {"notes": ["The mean ε₁ first rises through zero at 2.08 eV, but with an ε₂ of 22 that is too damped to count as a plasmon. The lowest zero that is sharp, or has little loss, is the plasmon at 14.73 eV.", "Up to 8 eV, the mean ε₂ of the transitions between bands has local peaks of 78 at 0.4 eV, 31 at 2.4 eV and 4.8 at 5.6 eV. It is already over 1 at 0.3 eV, the lowest energy that is looked at, so no onset is given. A clear window, in which it stays under 1 just above the plasmon, is looked for only where the plasmon lies under 5 eV.", "Between 0.5 and 5 eV, a small sphere of it in water absorbs with its most prominent peak at 4.86 eV, where its cross-section for each volume is 145 μm² per μm³ and ε is −3.0 + 3.5i. The sphere's plasmon needs ε₁ near −3.5 and a small ε₂."]}, "run_times": {"this_property": ["r²SCAN single point with independent-particle optics (3 atoms, 1,024 k-points, 18 empty bands): 10 s on 4 vCPUs (AMD EPYC)."]}}